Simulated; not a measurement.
{"series": "Displacing Ga, bonded to 4 N, in GaN (wurtzite structure)", "what_changes": "the kick's direction (indexed in hexagonal axes)", "about": "These values are gathered from the members' own records, and the series may have further members that aren't given here. A pair of members is compared in the methods that have both. The methods disagree on it if two put it in opposite orders, each by more than any stated margin, and it's otherwise too close to tell if one is within that margin. Signs are counted likewise. A percentage is null where the mean size is within the margin. Agreement between methods doesn't show that they're right.", "quantities": [{"quantity": "the threshold displacement energy for any lasting damage, in eV", "methods_and_checks": ["Molecular dynamics in r²SCAN, in VASP, from rest, in cells of about 140 to 200 atoms. The damage may be among any of the crystal's elements, and not only the struck one. In tetrahedral semiconductors this method passed its check against measurements. It sets r²SCAN's least threshold for a vacancy and an interstitial, over 10 to 16 directions, against one study's least threshold for each atom, as measured by irradiation with electrons: Si in Si, 10.4 against 12.9 eV (−19%, Loferski and Rappaport, Phys. Rev. 111, 432 (1958)); Ge in Ge, 9.52 against 14.5 eV (−34%, Loferski and Rappaport, Phys. Rev. 111, 432 (1958)); C in diamond, 31.1 against 35 eV (−11%, Phys. Rev. B 14, 3690 (1976)); C in SiC (3C), 18 against 21 eV (−14%, Limoge, C. R. Physique 9, 370 (2008)); As in GaAs, 10.4 against 10 eV (+4%, Barry et al., IEEE Trans. Nucl. Sci. 37, 1726 (1990)); P in InP, 10.4 against 8 eV (+30%, Massarani and Bourgoin, Phys. Rev. B 34, 2470 (1986)); Ga in GaN, 23.7 against 19 eV (+25%, IEEE Trans. Nucl. Sci. (2002)). The median error is 19%, against a pass mark of 25%. Of the 13 pairs whose measured values differ by a factor of 1.5 or more, 11 are in the right order, against a mark of 80%, and the error in their log ratios is 32% of those ratios' size, against a mark of 50%. Our rule for an empty site was changed after InP's first results had been seen. That is 7 of the 14 atoms that were planned, and the rest were left out for their cost and their little use in chips. Indium in InP wasn't among them, as its two measurements disagree (3 to 4 eV, and 6.7), but our 10.4 eV is at least 55% over both, and with 6.7 the pairs' order would just miss its mark. Our damage may be among any element and has to last only a picosecond or less, whereas a measurement is put down to one element, and sees only defects that last far longer."], "members": [{"member": "about 3° off [0 0 0 1], 3° from pointing at a bonded neighbour", "note": "The site that is emptied is one of N.", "r²SCAN": 41.0}, {"member": "about 3° off [0 0 0 −1], 69° from pointing at a bonded neighbour", "note": "The site that is emptied is one of N. In this direction the damage was watched three times as long as in others, since that of one kick had healed, or seemed to change, after the usual time.", "r²SCAN": 59.0}, {"member": "about 3° off [1 1 −2 0], 33° from pointing at a bonded neighbour", "note": "The site that is emptied is one of N. At 67.5 eV a Ga–Ga distance fell to 1.34 Å, where these PAW files put two free atoms' energy 2.9 eV (4% of the kick) under that with all electrons. At 74.0 eV a Ga–Ga distance fell to 1.30 Å, where these PAW files put two free atoms' energy 4.1 eV (5% of the kick) under that with all electrons.", "r²SCAN": 70.8}, {"member": "about 3° off [1 0 −1 0], 59° from pointing at a bonded neighbour", "r²SCAN": 49.1}, {"member": "about 3° off the line of one of its bonds, towards that neighbour, 3° from pointing at a bonded neighbour", "r²SCAN": 26.0}, {"member": "about 3° off the line of one of its bonds, away from that neighbour, 67° from pointing at a bonded neighbour", "r²SCAN": 23.7}, {"member": "random direction 1, along [0.78 0.11 −0.89 −1], 52° from pointing at a bonded neighbour", "r²SCAN": 28.4}, {"member": "random direction 2, along [−0.7 1 −0.3 0.12], 50° from pointing at a bonded neighbour", "r²SCAN": 34.2, "PBEsol": 41.0}, {"member": "random direction 3, along [−0.73 1 −0.27 −0.28], 43° from pointing at a bonded neighbour", "note": "At 61.6 eV the damage is inferred and wasn't seen, since its chain of replacements ran right across the periodic cell into the image of its own vacancy.", "r²SCAN": 59.0}, {"member": "random direction 4, along [0.91 −0.22 −0.69 −1], 48° from pointing at a bonded neighbour", "r²SCAN": 28.4}, {"member": "random direction 5, along [−0.52 1 −0.48 0.13], 41° from pointing at a bonded neighbour", "r²SCAN": 44.8}, {"member": "random direction 6, along [−0.51 0.89 −0.38 −1], 42° from pointing at a bonded neighbour", "note": "The damage at 39.1 eV lies in a narrow window, since the next stronger kick that was tried, 42.8 eV, left none.", "r²SCAN": 37.4, "PBEsol": 37.4}], "agreement": {"margin": 1.0, "PBEsol against r²SCAN": {"on_each_member's_sign": {"agree": 2, "disagree": 0}, "on_each_pair's_order": {"agree": 0, "disagree": 1}, "mean_difference": 3.4, "mean_absolute_difference_as_percent_of_the_mean_size": 9.5, "mean_absolute_difference_in_changes_between_members_as_percent_of_their_mean_size": 212.5}}}, {"quantity": "the threshold displacement energy for a vacancy and an interstitial, in eV", "methods_and_checks": ["Molecular dynamics in r²SCAN, in VASP, from rest, in cells of about 140 to 200 atoms. The damage may be among any of the crystal's elements, and not only the struck one. In tetrahedral semiconductors this method passed its check against measurements. It sets r²SCAN's least threshold for a vacancy and an interstitial, over 10 to 16 directions, against one study's least threshold for each atom, as measured by irradiation with electrons: Si in Si, 10.4 against 12.9 eV (−19%, Loferski and Rappaport, Phys. Rev. 111, 432 (1958)); Ge in Ge, 9.52 against 14.5 eV (−34%, Loferski and Rappaport, Phys. Rev. 111, 432 (1958)); C in diamond, 31.1 against 35 eV (−11%, Phys. Rev. B 14, 3690 (1976)); C in SiC (3C), 18 against 21 eV (−14%, Limoge, C. R. Physique 9, 370 (2008)); As in GaAs, 10.4 against 10 eV (+4%, Barry et al., IEEE Trans. Nucl. Sci. 37, 1726 (1990)); P in InP, 10.4 against 8 eV (+30%, Massarani and Bourgoin, Phys. Rev. B 34, 2470 (1986)); Ga in GaN, 23.7 against 19 eV (+25%, IEEE Trans. Nucl. Sci. (2002)). The median error is 19%, against a pass mark of 25%. Of the 13 pairs whose measured values differ by a factor of 1.5 or more, 11 are in the right order, against a mark of 80%, and the error in their log ratios is 32% of those ratios' size, against a mark of 50%. Our rule for an empty site was changed after InP's first results had been seen. That is 7 of the 14 atoms that were planned, and the rest were left out for their cost and their little use in chips. Indium in InP wasn't among them, as its two measurements disagree (3 to 4 eV, and 6.7), but our 10.4 eV is at least 55% over both, and with 6.7 the pairs' order would just miss its mark. Our damage may be among any element and has to last only a picosecond or less, whereas a measurement is put down to one element, and sees only defects that last far longer."], "members": [{"member": "about 3° off [0 0 0 1], 3° from pointing at a bonded neighbour", "note": "The site that is emptied is one of N.", "r²SCAN": 41.0}, {"member": "about 3° off [0 0 0 −1], 69° from pointing at a bonded neighbour", "note": "The site that is emptied is one of N. In this direction the damage was watched three times as long as in others, since that of one kick had healed, or seemed to change, after the usual time.", "r²SCAN": 59.0}, {"member": "about 3° off [1 1 −2 0], 33° from pointing at a bonded neighbour", "note": "The site that is emptied is one of N. At 67.5 eV a Ga–Ga distance fell to 1.34 Å, where these PAW files put two free atoms' energy 2.9 eV (4% of the kick) under that with all electrons. At 74.0 eV a Ga–Ga distance fell to 1.30 Å, where these PAW files put two free atoms' energy 4.1 eV (5% of the kick) under that with all electrons.", "r²SCAN": 70.8}, {"member": "about 3° off [1 0 −1 0], 59° from pointing at a bonded neighbour", "r²SCAN": 49.1}, {"member": "about 3° off the line of one of its bonds, towards that neighbour, 3° from pointing at a bonded neighbour", "r²SCAN": 26.0}, {"member": "about 3° off the line of one of its bonds, away from that neighbour, 67° from pointing at a bonded neighbour", "r²SCAN": 23.7}, {"member": "random direction 1, along [0.78 0.11 −0.89 −1], 52° from pointing at a bonded neighbour", "r²SCAN": 28.4}, {"member": "random direction 2, along [−0.7 1 −0.3 0.12], 50° from pointing at a bonded neighbour", "r²SCAN": 34.2}, {"member": "random direction 3, along [−0.73 1 −0.27 −0.28], 43° from pointing at a bonded neighbour", "note": "At 61.6 eV the damage is inferred and wasn't seen, since its chain of replacements ran right across the periodic cell into the image of its own vacancy.", "r²SCAN": 59.0}, {"member": "random direction 4, along [0.91 −0.22 −0.69 −1], 48° from pointing at a bonded neighbour", "r²SCAN": 28.4}, {"member": "random direction 5, along [−0.52 1 −0.48 0.13], 41° from pointing at a bonded neighbour", "r²SCAN": 44.8}, {"member": "random direction 6, along [−0.51 0.89 −0.38 −1], 42° from pointing at a bonded neighbour", "note": "The damage at 39.1 eV lies in a narrow window, since the next stronger kick that was tried, 42.8 eV, left none.", "r²SCAN": 37.4}]}, {"quantity": "the energy stored in the relaxed damage that the weakest damaging kick leaves, in eV", "methods_and_checks": ["Single points in VASP, without spin, on the damage that r²SCAN's molecular dynamics left, relaxed in r²SCAN. The members' damage may be of different kinds. These energies haven't been checked against measurements."], "members": [{"member": "about 3° off [0 0 0 1], 3° from pointing at a bonded neighbour", "note": "The site that is emptied is one of N.", "r²SCAN": 8.15, "PBEsol": 7.39, "RPBE": 7.69, "HSE06": 7.98}, {"member": "about 3° off [0 0 0 −1], 69° from pointing at a bonded neighbour", "note": "The site that is emptied is one of N. In this direction the damage was watched three times as long as in others, since that of one kick had healed, or seemed to change, after the usual time.", "r²SCAN": 7.26, "PBEsol": 6.54, "RPBE": 6.96, "HSE06": 7.03}, {"member": "about 3° off [1 1 −2 0], 33° from pointing at a bonded neighbour", "note": "The site that is emptied is one of N. At 67.5 eV a Ga–Ga distance fell to 1.34 Å, where these PAW files put two free atoms' energy 2.9 eV (4% of the kick) under that with all electrons. At 74.0 eV a Ga–Ga distance fell to 1.30 Å, where these PAW files put two free atoms' energy 4.1 eV (5% of the kick) under that with all electrons.", "r²SCAN": 8.15, "PBEsol": 7.4, "RPBE": 7.74, "HSE06": 7.98}, {"member": "about 3° off [1 0 −1 0], 59° from pointing at a bonded neighbour", "r²SCAN": 16.42, "PBEsol": 15.26, "RPBE": 16.0, "HSE06": 16.48}, {"member": "about 3° off the line of one of its bonds, towards that neighbour, 3° from pointing at a bonded neighbour", "r²SCAN": 14.16, "PBEsol": 13.06, "RPBE": 13.81, "HSE06": 14.13}, {"member": "about 3° off the line of one of its bonds, away from that neighbour, 67° from pointing at a bonded neighbour", "r²SCAN": 11.76, "PBEsol": 11.09, "RPBE": 11.42, "HSE06": 11.72}, {"member": "random direction 1, along [0.78 0.11 −0.89 −1], 52° from pointing at a bonded neighbour", "r²SCAN": 11.37, "PBEsol": 10.7, "RPBE": 11.02, "HSE06": 11.38}, {"member": "random direction 2, along [−0.7 1 −0.3 0.12], 50° from pointing at a bonded neighbour", "r²SCAN": 11.76, "PBEsol": 11.12, "RPBE": 11.44, "HSE06": 11.77}, {"member": "random direction 4, along [0.91 −0.22 −0.69 −1], 48° from pointing at a bonded neighbour", "r²SCAN": 11.36, "PBEsol": 10.7, "RPBE": 11.02, "HSE06": 11.37}, {"member": "random direction 5, along [−0.52 1 −0.48 0.13], 41° from pointing at a bonded neighbour", "r²SCAN": 15.82, "PBEsol": 14.64, "RPBE": 15.17, "HSE06": 15.81}, {"member": "random direction 6, along [−0.51 0.89 −0.38 −1], 42° from pointing at a bonded neighbour", "note": "The damage at 39.1 eV lies in a narrow window, since the next stronger kick that was tried, 42.8 eV, left none.", "r²SCAN": 11.38, "PBEsol": 10.7, "RPBE": 11.02, "HSE06": 11.38}], "agreement": {"margin": 0.2, "all methods": {"on_each_member's_sign": {"agree": 11, "disagree": 0}, "on_each_pair's_order": {"agree": 50, "disagree": 0, "too_close_to_tell": 5}}, "PBEsol against r²SCAN": {"on_each_member's_sign": {"agree": 11, "disagree": 0}, "on_each_pair's_order": {"agree": 50, "disagree": 0, "too_close_to_tell": 5}, "mean_difference": -0.817, "mean_absolute_difference_as_percent_of_the_mean_size": 7.0, "mean_absolute_difference_in_changes_between_members_as_percent_of_their_mean_size": 6.5}, "RPBE against r²SCAN": {"on_each_member's_sign": {"agree": 11, "disagree": 0}, "on_each_pair's_order": {"agree": 50, "disagree": 0, "too_close_to_tell": 5}, "mean_difference": -0.391, "mean_absolute_difference_as_percent_of_the_mean_size": 3.4, "mean_absolute_difference_in_changes_between_members_as_percent_of_their_mean_size": 2.8}, "HSE06 against r²SCAN": {"on_each_member's_sign": {"agree": 11, "disagree": 0}, "on_each_pair's_order": {"agree": 50, "disagree": 0, "too_close_to_tell": 5}, "mean_difference": -0.0509, "mean_absolute_difference_as_percent_of_the_mean_size": 0.6, "mean_absolute_difference_in_changes_between_members_as_percent_of_their_mean_size": 3.0}}}]}